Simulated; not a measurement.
{"formula": "FrCeAuSe3", "space_group": "Cmcm", "property": "electric field gradients and quadrupole couplings", "method": {"name": "r²SCAN+rVV10", "program": "dft", "known_error": "These runs use's own PAW data, which differ from the ground state's."}, "notes": ["The gradients are for atoms at rest. Vzz is the tensor's principal value of largest size. A coupling is the size of eQVzz/h, for the isotope's tabulated quadrupole moment Q (Stone, IAEA, INDC(NDS)-0833, 2021). A site's number counts its element's sites in the structure's order.", "Spin–orbit coupling is left out, which can move the gradients at and beside Ce and Au. In our tests it moved some heavy elements' by next to nothing, and Bi's in Bi₂Se₃ by over half.", "We haven't compared a gradient at Fr with measurement, so the known error doesn't cover it.", "The remaining notes are on the crystal's structure and ground state.", "Nearly all the compounds of Fr from which the hull is built are copies of like elements' compounds, so a missing competing phase is likelier than usual.", "r²SCAN leaves the 4f electron of trivalent Ce at the Fermi level, which can make an insulator a metal. A partly filled 4f shell has several states in r²SCAN, and a calculation can end in one that is up to 0.1 eV per atom above the lowest.", "With spin–orbit coupling a gap in r²SCAN+rVV10 is usually too narrow, so it needn't be nearer the real one than the gap without."], "caution": "Some of these results are doubtful; see the notes after them.", "values": {"sites": {"Fr": {"Vzz_1e21_V_per_m2": 15.7, "asymmetry": 0.52}, "Ce": {"Vzz_1e21_V_per_m2": null}, "Au": {"Vzz_1e21_V_per_m2": -9.23, "asymmetry": 0.01, "Vzz_axis": "along c", "isotope": "197Au", "quadrupole_coupling_size_MHz": 122, "highest_NQR_line_MHz": 61.0}, "Se1": {"Vzz_1e21_V_per_m2": -13.3, "asymmetry": 0.93}, "Se2": {"Vzz_1e21_V_per_m2": 18.0, "asymmetry": 0.03}}}, "structure": {"cell": {"a": 4.234, "b": 16.053, "c": 10.811}, "sites": [["Fr", "4c", 0, 0.2541, 0.25], ["Ce", "4a", 0, 0, 0], ["Au", "4c", 0, 0.542, 0.25], ["Se", "4c", 0, 0.9404, 0.25], ["Se", "8f", 0, 0.3809, 0.5427]], "relaxed_in": "r²SCAN+rVV10", "starting_structure": "a guess, made by putting other elements into another crystal's structure, with its cell estimated from like compounds, by learned potentials and a fit to DFT's volumes"}, "ground_state": {"method": "r²SCAN+rVV10", "program": "dft", "energy_above_hull_meV_per_atom": 0, "magnetic_order": "none"}, "notes_on_the_results": {"notes": ["In 10²¹ V/m², Vzz comes out as +7.27 (asymmetry 0.12) at Ce. That isn't given as a value, since the f shell may be partly filled, and this calculation can't be relied on for which of its orbitals are filled.", "By Löwdin's projections in the DFT code, Au's d orbitals hold 9.69 electrons, and dxy + dx²−y² − (dxz + dyz)/2 − dz² is +0.07, with z along the axis of Vzz. These counts move charge from anions to cations, so they compare only between sites with like neighbours, and to about 0.03 electron. A positive imbalance makes Vzz more positive, but uneven p orbitals, which aren't counted, often outweigh it.", "The gradient at Au is less sure than the known error says. Those of linear gold(I) were 11 to 38% too small, and those of square-planar gold(III) up to 1.9 mm/s off, most of all where the measured one is near zero.", "Where the asymmetry is near 1, Vzz's sign and axis say little.", "The remaining notes are on the crystal's structure and ground state.", "At its size, the gap in r²SCAN+rVV10 is typically 20 to 40% too narrow, by our tests, and can be under half the real one.", "Its Ce comes out tetravalent, with no moment, which is doubtful in a compound without N, O, F or Cl: in our tests Ce was trivalent in all 30 such compounds that had a gap and a measured structure, though most of their formulas ask for that. So the real crystal, if it exists, may have moments on Ce, and then a narrower gap or none, whatever the method's usual error."]}, "run_times": {"this_property": ["r²SCAN+rVV10 single point with electric field gradients (12 atoms, 120 k-points): 65 s on 4 vCPUs (Intel Xeon).", "r²SCAN+rVV10 single point (12 atoms, 120 k-points): 2.6 min on 4 vCPUs (Intel Xeon).", "Together these used 15 vCPU-minutes."]}}